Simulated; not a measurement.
{"formula": "C17H12FNO", "space_group": "P-1", "property": "Bader charges", "method": {"name": "r²SCAN+rVV10, with Bader's analysis of the density", "program": "our DFT code", "known_error": "In our tests on over 100 crystals, our DFT code's and VASP's mean charges of an element differed by 0.01 e in the median, and by about 0.3 e at most, in perchlorates, where our DFT code's match a calculation with all the electrons."}, "notes": ["Sites are numbered by element in the order of the structure's list, and are given only where an element's atoms differ by 0.05 e or more.", "A Bader charge is not an oxidation state: in a salt it's usually smaller, and in an alloy it also counts how the atoms share the space.", "Our own script averages the atoms' charges, and gives any maximum of the density on a bond between two like atoms of a non-metal or metalloid to those atoms.", "The remaining notes are on the crystal's structure and ground state.", "In a crystal of molecules, the gap in r²SCAN+rVV10 was typically 35 to 45% narrower than by G₀W₀ in our tests."], "values": {"mean_charges_e": {"C": 0.12, "H": 0.11, "O": -1.25, "N": -1.34, "F": -0.7}, "charges_of_unlike_sites_e": {"C1": -0.04, "C2": -0.01, "C3": -0.01, "C4": -0.04, "C5": 1.49, "C6": -0.03, "C7": 0.01, "C8": -0.04, "C9": 0.0, "C10": -0.03, "C11": -0.04, "C12": 0.02, "C13": -0.04, "C14": -0.01, "C15": -0.02, "C16": 0.38, "C17": 0.44, "H1": 0.05, "H2": 0.09, "H3": 0.08, "H4": 0.07, "H5": 0.08, "H6": 0.1, "H7": 0.05, "H8": 0.07, "H9": 0.05, "H10": 0.07, "H11": 0.5, "H12": 0.05}, "mean_basin_volumes_Å3": {"C": 10.3, "H": 6.2, "O": 16.2, "N": 14.3, "F": 16.3}}, "structure": {"cell": {"a": 5.072, "b": 10.165, "c": 12.456, "alpha": 72.63, "beta": 80.79, "gamma": 81.94}, "sites": [["C", "2i", 0.0512, 0.1421, 0.1379], ["C", "2i", 0.0523, 0.0598, 0.7003], ["C", "2i", 0.0834, 0.9789, 0.8141], ["C", "2i", 0.1114, 0.9862, 0.3605], ["C", "2i", 0.1569, 0.2714, 0.5372], ["C", "2i", 0.2101, 0.1829, 0.1992], ["C", "2i", 0.1907, 0.5039, 0.3181], ["C", "2i", 0.1943, 0.1801, 0.6531], ["C", "2i", 0.2177, 0.5829, 0.2055], ["C", "2i", 0.2389, 0.1041, 0.3114], ["C", "2i", 0.2494, 0.0209, 0.8764], ["C", "2i", 0.3412, 0.536, 0.8256], ["C", "2i", 0.3591, 0.2152, 0.7162], ["C", "2i", 0.3687, 0.6144, 0.713], ["C", "2i", 0.3848, 0.1362, 0.8285], ["C", "2i", 0.3981, 0.4051, 0.3595], ["C", "2i", 0.4507, 0.5613, 0.1361], ["H", "2i", 0.0256, 0.2021, 0.0515], ["H", "2i", 0.0093, 0.5184, 0.3734], ["H", "2i", 0.0596, 0.661, 0.1724], ["H", "2i", 0.1366, 0.9268, 0.4466], ["H", "2i", 0.1622, 0.5512, 0.8826], ["H", "2i", 0.2081, 0.6911, 0.6808], ["H", "2i", 0.2691, 0.959, 0.9629], ["H", "2i", 0.314, 0.2751, 0.162], ["H", "2i", 0.3655, 0.1365, 0.3592], ["H", "2i", 0.4666, 0.3067, 0.6802], ["H", "2i", 0.4374, 0.7103, 0.4961], ["H", "2i", 0.5129, 0.1671, 0.8765], ["O", "2i", 0.0642, 0.7006, 0.4979], ["N", "2i", 0.3831, 0.3225, 0.4731], ["F", "2i", 0.4763, 0.6396, 0.0265]], "relaxed_in": "r²SCAN+rVV10", "starting_structure": "a measured one from the Crystallography Open Database"}, "ground_state": {"method": "r²SCAN+rVV10", "program": "our DFT code", "energy_above_hull_meV_per_atom": 211, "magnetic_order": "none"}, "notes_on_the_results": {"notes": ["The remaining notes are on the crystal's structure and ground state.", "Its volume ends 5% smaller than in the measured structure from which it began. The calculation leaves out thermal and zero-point expansion."]}, "run_times": {"this_property": ["Our DFT code, r²SCAN+rVV10 single point with Bader charges (64 atoms, 80 k-points): 72 s on 16 vCPUs (Intel Xeon)."]}}